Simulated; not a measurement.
{"formula": "Sr2SiO4", "space_group": "Pnma", "property": "spin–orbit splittings at the band edges", "method": {"name": "r²SCAN with spin–orbit coupling", "program": "dft", "known_error": "In our tests on 11 semiconductors with no atom heavier than tellurium, r²SCAN's split-off energies were typically 5% under the measured ones (in Carrier and Wei, arXiv:cond-mat/0403409), while its gaps are usually too narrow, and its spin splittings have had only one test against measurement (Sakano et al., arXiv:1205.3005)."}, "notes": ["The bands, and so the gap, were made self-consistent with spin–orbit coupling, with no atom moved.", "The crystal has an inversion, which with time reversal keeps every level twofold, so no band's spins are split.", "The remaining notes are on the crystal's structure and ground state.", "A real form can lie above another if it is made at high pressure or temperature. DFT can also misrank two forms, as r²SCAN puts rutile above anatase, and hcp Co above bcc.", "The gap in r²SCAN is typically 20 to 30% too narrow, by our tests."], "caution": "The crystal's structure or ground state is in some doubt; see the notes after the results.", "structure": {"cell": {"a": 7.076, "b": 5.601, "c": 9.82}, "sites": [["Sr", "4c", 0.0038, 0.25, 0.1965], ["Sr", "4c", 0.3449, 0.25, 0.9253], ["Si", "4c", 0.2788, 0.25, 0.5795], ["O", "4c", 0.0072, 0.25, 0.9259], ["O", "4c", 0.1844, 0.25, 0.426], ["O", "8d", 0.1982, 0.012, 0.6549]], "relaxed_in": "r²SCAN", "starting_structure": "a calculated one from the Materials Project"}, "values": {"r²SCAN_gap_without_the_coupling_eV": 5.33, "r²SCAN_gap_with_the_coupling_eV": 5.33, "valence_top_at": "Γ", "conduction_bottom_at": "Γ", "valence_spin_splitting_meV": 0, "valence_spin_splitting_coefficient_α_eV_Å": 0, "conduction_spin_splitting_meV": 0, "conduction_spin_splitting_coefficient_α_eV_Å": 0}, "ground_state": {"method": "r²SCAN", "program": "dft", "energy_above_hull_meV_per_atom": 6, "magnetic_order": "none"}, "notes_on_the_results": {"notes": ["Without the coupling, neither edge is a threefold level that lies clear of the other bands, so no split-off energy is given.", "The remaining notes are on the crystal's structure and ground state.", "The crystal lies 6 meV per atom above another structure of this formula, one from the Materials Project in space group P2_1/c."]}, "run_times": {"this_property": ["r²SCAN+SOC single point with band energies (28 atoms, 24 k-points, with a search for the band edges): 14 min on 16 vCPUs (Intel Xeon)."]}}